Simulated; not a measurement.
{"formula": "CaMg2Sb2", "space_group": "P-3m1", "property": "Seebeck coefficient against doping and temperature", "of": {"carriers": "electrons"}, "method": {"name": "Boltzmann equation at a constant relaxation time, on HSE06's bands with spin–orbit coupling, as our own script fitted them to its levels and r²SCAN's", "program": "The DFT code and BoltzTraP2 26.3.1"}, "notes": ["BoltzTraP2 interpolated the bands from 266 k-points that symmetry leaves distinct, and misses further points near the edges by about 1 meV.", "Each mass is that of one parabolic band with as many electrons and the same conductivity or Seebeck coefficient.", "The values without an axis are for grains of all orientations side by side.", "While one sign of carrier conducts, the coefficient depends on how the relaxation time changes with energy, and not on its length. The second set of values has scattering in proportion to the density of states, which in doped crystals missed measurements by more, nearly always falling short, and sometimes had the wrong sign.", "The highest power factor is sought among the dopings of 10¹⁷ to 10²¹ per cm³ that give the coefficient the carriers' own sign, and leave the Fermi level within 0.5 eV of the gap.", "Doping only moves the Fermi level in the static crystal's bands, which is crude at 10²¹ per cm³. Phonon drag and polarons are left out, and whether the crystal can be so doped or so heated isn't calculated.", "The remaining notes are on the crystal's structure and ground state.", "Without spin–orbit coupling, a narrow gap in r²SCAN+rVV10 of a compound of Sb, Te, Hg or Tl can be too wide as well as too narrow.", "With spin–orbit coupling a gap in r²SCAN+rVV10 is usually too narrow, so it needn't be nearer the real one than the gap without."], "caution": "Some of these results are doubtful; see the notes after them.", "structure": {"cell": {"a": 4.647, "c": 7.523}, "sites": [["Ca", "1a", 0, 0, 0], ["Mg", "2d", "1/3", "2/3", 0.3687], ["Sb", "2d", "1/3", "2/3", 0.7548]], "relaxed_in": "r²SCAN+rVV10", "starting_structure": "a measured one from the Crystallography Open Database"}, "values": {"net_doping_per_cm3": [1e+18, 1e+19, 1e+20, 1e+21], "seebeck_coefficient_microvolt_per_K": {"300 K": [-492, -297, -124, -33], "600 K": [-587, -390, -202, -63], "900 K": [-639, -444, -252, -90]}, "seebeck_coefficient_with_scattering_by_density_of_states_microvolt_per_K": {"300 K": [-439, -246, -83, -20], "600 K": [-530, -334, -151, -38], "900 K": [-576, -388, -199, -56]}, "seebeck_coefficient_by_axis_microvolt_per_K": {"a": {"300 K": [-492, -297, -125, -32], "600 K": [-587, -390, -202, -62], "900 K": [-640, -444, -251, -89]}, "c": {"300 K": [-487, -291, -118, -46], "600 K": [-584, -387, -202, -77], "900 K": [-630, -449, -258, -96]}}, "conductivity_over_relaxation_time_1e18_per_ohm_m_s": {"300 K": [0.095, 0.95, 9.2, 77], "600 K": [0.09, 0.9, 8.8, 76], "900 K": [0.086, 0.85, 8.4, 74]}, "conductivity_over_relaxation_time_by_axis_1e18_per_ohm_m_s": {"a": {"300 K": [0.13, 1.3, 13, 110], "600 K": [0.12, 1.2, 12, 100], "900 K": [0.12, 1.2, 11, 100]}, "c": {"300 K": [0.026, 0.26, 2.4, 22], "600 K": [0.024, 0.23, 2.3, 22], "900 K": [0.023, 0.22, 2.2, 22]}}, "undoped_seebeck_coefficient_microvolt_per_K": {"600 K": -165, "900 K": -166}, "undoped_seebeck_coefficient_with_scattering_by_density_of_states_microvolt_per_K": {"600 K": 534, "900 K": 289}, "undoped_seebeck_coefficient_by_axis_microvolt_per_K": {"a": {"600 K": -529, "900 K": -384}, "c": {"600 K": 717, "900 K": 461}}, "undoped_conductivity_over_relaxation_time_1e18_per_ohm_m_s": {"600 K": 9.3e-05, "900 K": 0.0072}, "undoped_conductivity_over_relaxation_time_by_axis_1e18_per_ohm_m_s": {"a": {"600 K": 9.9e-05, "900 K": 0.008}, "c": {"600 K": 8.2e-05, "900 K": 0.0056}}, "undoped_carriers_of_each_sign_per_cm3": {"600 K": 570000000000000.0, "900 K": 4.8e+16}, "fermi_level_above_the_conduction_band_bottom_eV": {"300 K": [-0.08, -0.02, 0.07, 0.32], "600 K": [-0.22, -0.1, 0.04, 0.31], "900 K": [-0.38, -0.2, -0.01, 0.3]}, "conductivity_mass_in_electron_masses": {"300 K": [0.3, 0.3, 0.31, 0.36], "600 K": [0.31, 0.31, 0.32, 0.37], "900 K": [0.33, 0.33, 0.34, 0.38]}, "seebeck_mass_in_electron_masses": {"300 K": [0.99, 0.99, 1.0, 1.1], "600 K": [1.0, 1.0, 1.1, 1.1], "900 K": [1.1, 1.1, 1.1, 1.1]}, "highest_power_factor_over_relaxation_time_1e10_W_per_m_K2_s": {"300 K": 14, "600 K": 41, "900 K": 69}, "doping_at_that_power_factor_per_cm3": {"300 K": 1e+20, "600 K": 3e+20, "900 K": 4e+20}, "seebeck_coefficient_at_that_power_factor_microvolt_per_K": {"300 K": -127, "600 K": -133, "900 K": -145}, "gap_of_these_bands_eV": 1.14}, "ground_state": {"method": "r²SCAN+rVV10", "program": "dft", "energy_above_hull_meV_per_atom": 0, "magnetic_order": "none"}, "notes_on_the_results": {"notes": ["The bands are r²SCAN's, corrected by a fit to HSE06's own levels at 43 k-points. Near the edges the fit misses a point that is left out of it by about 2 meV, on average.", "The bands have a gap of 1.14 eV, against a gap of 1.00 eV in r²SCAN with spin–orbit coupling.", "Within 0.3 eV of their bottom, the conduction bands have minima at M (3 valleys). Valleys with a barrier of under 15 meV between them count as one.", "The undoped values hang on the gap, and the coefficient above all on the assumption that electrons and holes have the same relaxation time. At 600 and 900 K the two sets disagree even in its sign, so the bands alone don't settle it. At 600 and 900 K they hold only for a perfect crystal, since a real one's defects can outnumber so few carriers. At 600 K the coefficient can be tens of μV/K off, since the sums count no state over 18 kT from the Fermi level. At 300 K the gap is too wide for the sums to give them."], "on_the_method": {"known_error": "In our only tests with gaps over 1 eV in r²SCAN, on three oxides and TiCoSb, whose gaps reach 2.2 eV, it fell short of all 14 measured coefficients, typically by a third."}}, "run_times": {"this_property": ["r²SCAN single point, 2 runs (5 atoms): 6 s (75 k-points) and 7 s (320 k-points) on 4 vCPUs (AMD EPYC).", "r²SCAN single point with band energies, 2 runs (5 atoms, 75 k-points): 6 s (bands at 21 k-points) and 8 s (bands at 68 k-points) on 4 vCPUs (AMD EPYC).", "r²SCAN+SOC single point with band energies, 3 runs (5 atoms, 75 k-points): from 7 s (bands at 4 k-points) to 16 s (bands at 40 k-points) on 4 vCPUs (AMD EPYC), summing to 33 s.", "r²SCAN+SOC single point with band energies, 2 runs (5 atoms, 75 k-points): 14 s (bands at 124 k-points) and 16 s (bands at 138 k-points) on 16 vCPUs (AMD EPYC).", "Gaussian-process model of a hybrid's correction to the bands, 3 runs: 1 to 2 s each on 4 vCPUs (Intel Xeon), summing to 5 s.", "HSE06+SOC single point with band energies, 2 runs (5 atoms, 75 k-points, light settings): 68 s (bands at 18 k-points) and 76 s (bands at 13 k-points) on 16 vCPUs (AMD EPYC).", "BoltzTraP2, band interpolation and Boltzmann transport (5 atoms, 6 bands, 266 irreducible k-points): 21 s on 4 vCPUs (Intel Xeon).", "BoltzTraP2, band interpolation and search for valleys (5 atoms, 6 bands, 266 irreducible k-points): 15 s on 4 vCPUs (Intel Xeon).", "Together these used 53 vCPU-minutes."]}}